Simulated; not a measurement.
{"formula": "LaAgSb2", "space_group": "P4/nmm", "property": "the elastic constants, and the bulk, shear and Young's moduli", "method": {"name": "small strains, starting from the crystal as relaxed in BEEF-vdW", "program": "VASP 6.6.1", "run_in": "BEEF-vdW", "as_run": ["VASP strained the relaxed crystal, in BEEF-vdW."], "in_general": "The cell is strained slightly along each independent direction, its atoms are relaxed, and the elastic constants are read from the stresses, in the ground state's own method and magnetic order. The moduli are Hill's means for a dense polycrystal at 0 K. They say how a perfect crystal gives at first, and nothing of when it yields or breaks. Our DFT code, VASP or ABINIT gives the forces and stresses, and our own scripts fit the constants to them. Outside our DFT code they also relax the atoms, and they correct VASP's stress for its cutoff."}, "notes": ["VASP strained the relaxed crystal, in BEEF-vdW."], "caution": "Some of these results are doubtful; see the notes after them.", "values": {"bulk_modulus_in_GPa": 56, "shear_modulus_in_GPa": 28, "Young's_modulus_in_GPa": 72}, "structure": {"origin_choice": 2, "cell": {"a": 4.476, "c": 10.976}, "sites": [["La", "2c", 0.25, 0.25, 0.2599], ["Ag", "2a", 0.75, 0.25, 0], ["Sb", "2b", 0.75, 0.25, 0.5], ["Sb", "2c", 0.25, 0.25, 0.8262]], "relaxed_in": "BEEF-vdW", "starting_structure": "a calculated one from the Materials Project"}, "notes_on_the_results": {"notes": ["Elastic constants in GPa (atoms relaxed under strains of about 2%, x along a and y in the plane of a and b): C₁₁ = 98.6, C₁₂ = 44.1, C₁₃ = 39.2, C₃₃ = 71.2, C₄₄ = 26.1, C₆₆ = 42.9.", "A polycrystal, by Hill's mean: bulk modulus 56.1 GPa, shear modulus 27.9 GPa, Young's modulus 71.8 GPa, Poisson's ratio 0.29.", "A strain moves atoms by up to 0.12 Å, so a constant may depend on the strain's size."]}, "run_times": {"this_calculation": ["The learned potential PET-OMat, finite-difference Hessian to precondition DFT's relaxation, 5 runs (8 atoms): 9 to 10 s each on 4 vCPUs, summing to 48 s.", "VASP, BEEF-vdW relaxation in a fixed cell for the elastic constants, 5 runs (8 atoms, 1,575 k-points): from 14 min (2 steps) to 4.1 h (10 steps) on 16 vCPUs (AMD EPYC), summing to 8.6 h.", "VASP, BEEF-vdW single point for the elastic constants (8 atoms, 1,575 k-points): 7.7 min on 16 vCPUs (AMD EPYC).", "Together these used 139 vCPU-hours."]}}